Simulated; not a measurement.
{"formula": "Ni2CuIn", "space_group": "I4/mmm", "property": "optical response and colour of a metal", "method": {"name": "r²SCAN", "program": "dft", "known_error": "In our tests on 21 metals, its reflectance near 633 nm missed the measured one by 4 percentage points in the median, but by 19 to 28 in copper, TiN and AuAl₂, and in an earlier test by 38 in VN."}, "notes": ["The spectrum is that of independent particles, without local fields or spin–orbit coupling. The free electrons' damping isn't calculated, but taken as 0.1 eV. The transitions between bands are smeared by 0.1 eV, and their lifetimes, which would smooth peaks and dips, are left out.", "A reflectance is a flat surface's at normal incidence, and the colour is that of its mirror reflection in daylight. They and ε are means over polarisations. The film is free-standing and has that mean ε, and the sunlight is AM1.5G. The sphere is far smaller than the wavelength, and a value for a range is a mean over photon energy.", "r²SCAN puts the filled d bands of Cu too high, so any transitions from them begin too low, in a true metal by some tenths of an eV.", "The lowest plasmon is taken as the first energy at which ε₁ rises through zero with an ε₂ under 2, or under 5 if that zero is sharp. The strongest peak of energy loss can lie far higher. Over 8 eV ε₁ often grazes zero, so the plasmon can be many eV wide, and another zero could have counted. Its energy hasn't been tested against measurement."], "caution": "The crystal's structure or ground state is in some doubt; see the notes after the results.", "values": {"unscreened_plasma_energy_of_free_electrons_eV": 6.06, "least_unscreened_plasma_energy_over_polarisations_eV": 5.18, "polarisation_of_plasmon_and_onset": "along c", "lowest_plasmon_eV": 12.76, "interband_onset_eV": null, "reflectance_percent": {"450 nm": 48, "550 nm": 52, "633 nm": 57, "650 nm": 58}, "permittivity_at_633_nm": {"ε1": -5.4, "ε2": 13}, "interband_ε2": {"0.5 eV": 18, "0.75 eV": 26, "1 eV": 27, "1.25 eV": 24, "1.5 eV": 19, "2 eV": 12, "3 eV": 10, "5 eV": 8.7}, "plasmonic_quality_−ε1/ε2_at_633_nm": 0.43, "colour_CIELAB": {"L*": 77, "a*": 1, "b*": 4, "C*": 4}, "sunlight_absorbed_by_an_opaque_piece_percent": 38, "daylight_through_a_10_nm_film_percent": 34, "width_of_hyperbolic_range_eV": 0.0, "absorption_of_a_small_sphere_in_water_um2_per_um3": {"400 to 700 nm": 22, "700 to 1350 nm": 5.5}, "mean_interband_ε2_from_800_to_2500_nm": 24}, "structure": {"cell": {"a": 3.874, "c": 6.878}, "sites": [["Ni", "4d", 0, 0.5, 0.25], ["Cu", "2a", 0, 0, 0], ["In", "2b", 0, 0, 0.5]], "relaxed_in": "r²SCAN", "starting_structure": "a calculated one from the Alexandria database"}, "ground_state": {"method": "r²SCAN", "program": "dft", "energy_above_hull_meV_per_atom": 46, "magnetic_order": "none"}, "notes_on_the_results": {"notes": ["The free electrons' plasma energy is 6.06 eV (5.2 across c and 7.5 along c). The plasmon is given for light polarised along c, where the crystal conducts best. That polarisation's ε₁ first rises through zero at 4.10 eV, but with an ε₂ of 6.8 that is too damped to count as a plasmon. The lowest zero that is sharp, or has little loss, is the plasmon at 12.76 eV.", "Up to 8 eV, the mean ε₂ of the transitions between bands has a local peak of 27 at 0.9 eV. For light polarised along c, the ε₂ of the transitions between bands is already over 1 at 0.3 eV, the lowest energy that is looked at, so no onset is given. A clear window, in which it stays under 1 just above the plasmon, is looked for only where the plasmon lies under 5 eV.", "At 633 nm, by axis, ε is −2.5 + 13i across c and −11 + 12i along c. Depending on the polarisation, it reflects 51% across c and 69% along c, a contrast of 18 points.", "The absorption of a small sphere of it in water has no strong, clear peak between 0.5 and 5 eV, but rises to 52 μm² per μm³ by 5 eV. The sphere's plasmon needs ε₁ near −3.5 and a small ε₂.", "From 3.67 eV to 4.10 eV, ε₁ is negative for one polarisation and positive for another, and that is the widest of several such stretches. But to count as hyperbolic it has to be larger in size than ε₂ in both, and no such range is 0.05 eV wide. Within that stretch it comes nearest at 3.82 eV, where ε is 0.64 + 8.0i across c and −0.60 + 7.2i along c.", "The remaining notes are on the crystal's structure and ground state.", "Learned potentials relaxed some other structures of this formula and put them higher, and DFT didn't calculate them, so one may still be lower."]}, "run_times": {"this_property": ["r²SCAN single point with independent-particle optics (4 atoms, 1,152 k-points, 288-point k-mesh for the optics, 64 bands, k·p interpolation between the k-points): 45 s on 4 vCPUs (AMD EPYC)."]}}